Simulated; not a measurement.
{"formula": "BiAlGeO5", "space_group": "C2/c", "property": "elastic stiffness", "method": {"name": "r²SCAN, from the stresses under small strains with the atoms relaxed, at 0 K", "program": "dft", "known_error": "In our tests of r²SCAN on semiconductors and insulators without moments, the bulk modulus was typically 6% from the measured one (167 crystals), and the shear modulus 4%, mostly too high (57)."}, "notes": ["The values leave out spin–orbit coupling.", "The remaining notes are on the crystal's structure and ground state.", "With spin–orbit coupling a gap in r²SCAN is usually too narrow, so it needn't be nearer the real one than the gap without."], "caution": "Some of these results are doubtful; see the notes after them.", "structure": {"cell": {"a": 6.626, "b": 8.868, "c": 6.948, "beta": 112.59}, "sites": [["Bi", "4e", 0, 0.3092, 0.25], ["Al", "4a", 0, 0, 0], ["Ge", "4e", 0, 0.6778, 0.25], ["O", "4e", 0, 0.0676, 0.25], ["O", "8f", 0.1051, 0.205, 0.6029], ["O", "8f", 0.2002, 0.4322, 0.9319]], "relaxed_in": "r²SCAN", "starting_structure": "a calculated one from the Alexandria database"}, "values": {"bulk_modulus_GPa": null, "shear_modulus_GPa": null, "young_modulus_GPa": null, "poisson_ratio": null, "elastically_stable": null, "elastic_constants_GPa": null, "density_g_per_cm3": 6.85}, "ground_state": {"method": "r²SCAN", "program": "dft", "energy_above_hull_meV_per_atom": 38, "magnetic_order": "none"}, "notes_on_the_results": {"notes": ["Two cells with opposite strains lie on average 0.05 meV per atom lower than they would if their stress were linear in the strain, so the stresses give no reliable elastic constants. That happens where the structure is a shallow saddle at 0 K, so that a small strain of either sign tips its atoms off their places.", "A linear fit to the stresses all the same gives, in GPa, C₁₁ = 242, C₁₂ = 80.2, C₁₃ = 77.9, C₂₂ = 270, C₂₃ = 94.0, C₃₃ = 274, C₄₄ = −35.5, C₅₅ = 78.5, C₆₆ = 40.0, C₁₅ = 51.5, C₂₅ = 14.9, C₃₅ = 6.4, C₄₆ = 62.8 (atoms relaxed under strains of about 1%, x along a and y in the plane of a and b). By those the crystal would be mechanically unstable, but such a fit can't show that it is. These numbers may be far off, and don't count as results.", "The remaining notes are on the crystal's structure and ground state.", "Another structure of this formula, one built by analogy with a form of YAlGeO₅, in space group Pbam, lies 25 meV per atom below the crystal.", "Without spin–orbit coupling, a wide gap in r²SCAN of an oxide of Bi is typically within about 10% of the measured edge of absorption."]}, "run_times": {"this_property": ["r²SCAN relaxation in a fixed cell for the elastic constants, 9 runs (16 atoms, 96 k-points): from 6 s (2 steps) to 23 s (7 steps) on 16 vCPUs (AMD EPYC), summing to 2.2 min."]}}